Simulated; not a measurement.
{"material": "amorphous As₂₄S₇₆", "family": "infrared chalcogenide glasses", "design": {"base": "S", "second": "As", "second_percent": 24, "third": null, "third_percent": 0, "fourth": null, "fourth_percent": 0}, "nominal_atomic_percent": {"As": 24.0, "S": 76.0}, "method": "One cell of this glass, which learned potentials quenched from the melt and DFT then relaxed. One cell's values scatter about the glass's. The melts were cooled under a load, which was chosen to bring six trial glasses near their measured densities. So fast a quench leaves more disorder than a real glass has, and the composition may really crystallise or unmix. VASP then calculated the cells in r²SCAN+rVV10 at one k-point, without spin. A cell counts as relaxed if no force is over 0.15 eV/Å. A learned potential proposes how the ions follow a strain or a field, and directions in which it slides are pinned. That can leave one cell's modulus a fifth too high. The moduli are Voigt's averages, an upper bound. Neighbours are counted within 0.4 Å of the sum of their covalent radii but not across four-membered rings, and their means are over the atoms. The mean bond length averages each kind of bond's median. The formation energy is from the elements' crystals and molecules, whose runs had their own cutoff and k-meshes, with no correction. The electrons' responses are plain r²SCAN's. The spectrum is of independent electrons on a finer mesh, with the empty bands raised by HSE06's shift. Tauc's line is fitted where α is 100,000 to 400,000 per cm. The index is at 1550 nm, from that spectrum alone. The index leaves out the defects' absorption, below the Tauc gap or under 0.25 eV in r²SCAN. A nearly gapless cell's index can be a fifth from the others'.", "check_against_measurements": {"summary": "Against measurements on chalcogenide films and glasses, this method's mean error, and its root-mean-square error in a change, were: density 3% low and 4% (32 cases, and 1 with no value); Young's modulus 14% low and 20% (32 cases); index 7% high and 11% (18 cases); dielectric constant κ 4% high and 24% (8 cases, and 2 with no value); Tauc gap 22% low and 29% (27 cases). Over amorphous materials of all sorts, they were 1% high and 2% for 50 bond lengths, and 1% high and 13% for 53 coordination numbers. Between like materials the Tauc gap did no better than predicting no change. There were too few cases to judge dielectric constant κ. No formation energy or thermal conductivity was compared.", "properties": {"density": {"bar": "met", "least_change_taken_as_resolved": "10%"}, "Young's modulus": {"bar": "missed, with an error in a change of 20%, against a bar of 13% and 44% for predicting no change", "least_change_taken_as_resolved": "22%"}, "refractive index": {"bar": "missed, with an error in a change of 11%, against a bar of 3.5% and 22% for predicting no change", "least_change_taken_as_resolved": "13%"}, "mean bond length": {"bar": "missed, with an error in a change of 2.7% among films, against a bar of 2% and 22% for predicting no change", "least_change_taken_as_resolved": "4%"}, "mean coordination number": {"bar": "missed, with an error in a change of 13% (15% among films), against a bar of 10% and 69% for predicting no change", "least_change_taken_as_resolved": "17%"}}, "failed": {"Tauc gap, between like materials": "an error in a change of 29%, against a bar of 9% and 24% for predicting no change"}}, "atoms_in_the_cell": {"As": 24, "S": 76}, "density_g_per_cm3": 2.582, "youngs_modulus_gpa": 12.811, "mean_coordination": 2.24, "mean_bond_length_angstrom": 2.205, "formation_energy_ev_per_atom": 0.009, "static_dielectric_constant": 6.859, "refractive_index": 2.261, "tauc_gap_ev": 2.222, "bulk_modulus_gpa": 9.455, "shear_modulus_gpa": 5.027, "electronic_dielectric_constant": 5.509, "hse06_gap_between_levels_at_gamma_ev": 0.789, "failures": [], "structure_from_the_learned_potential": {"cubic_cell_side_angstrom": 13.795, "positions_angstrom": {"As": [[2.374, 10.421, 2.992], [8.255, 5.925, 6.584], [2.796, 0.474, 7.845], [5.803, 10.002, 12.173], [0.87, 9.533, 0.088], [10.796, 3.349, 8.057], [9.38, 4.839, 12.306], [2.538, 2.127, 10.58], [10.728, 7.18, 0.966], [12.309, 9.226, 11.477], [1.528, 2.8, 4.478], [6.406, 12.365, 8.154], [2.722, 5.69, 11.167], [8.313, 9.901, 9.369], [1.511, 9.468, 6.069], [4.217, 9.112, 9.848], [10.632, 12.363, 10.42], [6.178, 2.037, 13.729], [12.547, 9.96, 8.107], [8.314, 13.746, 3.451], [11.29, 0.776, 2.307], [5.019, 4.536, 6.61], [13.011, 12.218, 0.55], [13.585, 2.003, 8.633]], "S": [[6.703, 3.336, 11.947], [2.714, 1.867, 1.427], [5.551, 11.825, 3.294], [6.416, 0.174, 12.356], [3.34, 9.316, 4.75], [9.147, 5.203, 10.047], [8.433, 10.676, 4.461], [12.868, 12.662, 11.27], [11.97, 2.933, 3.201], [4.693, 4.184, 8.829], [3.256, 12.058, 7.626], [2.742, 3.937, 1.613], [13.375, 3.362, 1.806], [8.647, 7.012, 4.589], [3.301, 3.703, 12.007], [10.419, 0.068, 4.264], [13.22, 13.402, 2.51], [5.429, 7.919, 1.495], [4.082, 8.48, 12.054], [1.517, 11.683, 0.309], [2.093, 8.582, 1.755], [11.973, 8.252, 9.471], [5.256, 6.859, 3.223], [4.569, 4.637, 0.997], [7.167, 5.142, 12.789], [0.012, 1.302, 5.342], [7.895, 2.167, 2.869], [8.988, 3.257, 9.388], [8.252, 2.238, 0.866], [10.232, 12.383, 1.046], [13.195, 2.694, 10.839], [9.426, 13.261, 13.232], [12.728, 10.028, 1.187], [3.072, 5.444, 5.783], [12.573, 7.453, 6.093], [9.756, 5.387, 1.947], [2.569, 0.529, 12.199], [7.414, 12.761, 13.618], [1.745, 4.011, 6.402], [6.071, 6.538, 6.674], [4.231, 0.947, 9.609], [12.901, 6.436, 0.792], [9.476, 9.691, 2.886], [11.039, 11.619, 8.284], [13.271, 4.72, 10.435], [2.155, 7.951, 7.645], [12.707, 4.473, 0.219], [4.835, 12.518, 6.399], [10.028, 6.977, 12.607], [10.478, 10.481, 11.703], [7.939, 3.749, 6.033], [10.287, 6.036, 3.819], [8.301, 9.862, 1.259], [1.236, 5.141, 9.504], [7.372, 8.015, 0.875], [1.434, 1.306, 13.701], [13.754, 10.936, 10.771], [8.091, 13.548, 7.012], [2.487, 13.556, 4.125], [0.818, 0.03, 8.95], [1.968, 9.01, 9.396], [11.515, 1.206, 8.164], [4.344, 11.11, 1.889], [9.836, 3.036, 5.986], [0.293, 7.942, 4.814], [4.487, 6.009, 9.754], [1.12, 13.358, 5.636], [3.407, 1.5, 4.689], [7.152, 0.534, 5.376], [6.761, 10.194, 7.7], [4.63, 11.218, 10.621], [7.144, 8.665, 10.907], [8.099, 11.971, 10.142], [5.743, 4.917, 2.654], [11.36, 9.088, 6.307], [6.51, 10.183, 4.295]]}}, "structure_relaxed_by_dft": {"cubic_cell_side_angstrom": 13.965, "positions_angstrom": {"As": [[2.459, 10.596, 3.087], [8.403, 5.993, 6.514], [2.782, 0.518, 8.132], [5.75, 10.211, 12.401], [1.084, 9.752, 0.051], [10.882, 3.297, 8.272], [9.352, 4.783, 12.368], [2.549, 2.241, 10.803], [10.798, 7.21, 0.82], [12.478, 9.25, 11.641], [1.622, 2.903, 4.705], [6.496, 12.495, 8.0], [2.75, 5.808, 11.318], [8.272, 9.93, 9.491], [1.519, 9.667, 6.152], [4.186, 9.378, 10.04], [10.475, 12.137, 10.821], [6.345, 1.951, 13.852], [12.601, 10.091, 8.18], [8.45, 0.022, 3.284], [11.568, 0.781, 2.23], [5.148, 4.578, 6.835], [13.467, 12.526, 0.549], [13.693, 1.975, 8.804]], "S": [[6.644, 3.402, 12.101], [2.651, 1.917, 1.562], [5.628, 12.013, 3.385], [6.675, 0.174, 12.333], [3.382, 9.49, 4.844], [8.94, 5.083, 10.118], [8.597, 10.907, 4.285], [12.684, 12.731, 11.642], [12.061, 2.881, 3.155], [4.924, 4.3, 9.092], [3.332, 12.283, 7.826], [2.792, 3.974, 1.68], [13.538, 3.536, 1.927], [8.643, 7.065, 4.475], [3.254, 3.826, 12.232], [10.557, 0.099, 4.132], [13.438, 13.508, 2.623], [5.469, 7.922, 1.425], [4.006, 8.741, 12.248], [1.733, 11.917, 0.301], [2.153, 8.774, 1.793], [12.232, 8.345, 9.607], [5.313, 6.962, 3.198], [4.694, 4.548, 1.101], [7.175, 5.161, 12.979], [0.048, 1.347, 5.348], [8.079, 2.251, 2.766], [8.98, 3.14, 9.465], [8.417, 2.218, 0.745], [10.493, 12.364, 0.731], [13.394, 2.744, 10.997], [9.773, 13.461, 13.226], [12.999, 10.319, 0.906], [3.159, 5.499, 6.177], [12.824, 7.547, 6.242], [9.931, 5.43, 1.925], [2.524, 0.659, 12.447], [7.736, 12.905, 13.488], [1.938, 3.947, 6.719], [6.204, 6.581, 6.762], [4.217, 0.941, 9.894], [12.991, 6.536, 0.709], [9.484, 9.757, 2.754], [11.002, 11.629, 8.585], [13.495, 4.771, 10.577], [2.163, 8.237, 7.805], [12.928, 4.544, 0.235], [4.816, 12.64, 6.462], [10.164, 6.88, 12.617], [10.451, 10.221, 11.946], [8.153, 3.779, 6.044], [10.392, 6.249, 3.754], [8.278, 9.919, 1.124], [1.284, 5.221, 9.654], [7.421, 8.062, 0.791], [1.395, 1.427, 13.958], [13.672, 11.179, 10.917], [8.219, 13.541, 6.809], [2.529, 13.751, 4.237], [0.791, 0.015, 9.2], [1.956, 9.33, 9.53], [11.636, 1.149, 8.354], [4.447, 11.207, 2.0], [10.095, 3.207, 6.082], [0.328, 8.094, 4.939], [4.591, 6.111, 9.982], [1.157, 13.606, 5.74], [3.461, 1.515, 4.816], [7.328, 0.551, 5.247], [6.814, 10.259, 7.763], [4.721, 11.474, 10.827], [7.114, 8.852, 11.105], [8.212, 12.065, 10.233], [5.79, 4.965, 2.761], [11.465, 9.075, 6.442], [6.646, 10.46, 4.42]]}}, "run_times": ["melt and quench on a learned NEP in LAMMPS, and an anneal on PET-MAD-S 1.6, 6 runs (100 atoms): 967 to 1,503 s each on 4 vCPUs (AMD EPYC).", "r²SCAN+rVV10 relaxation in VASP, 6 runs (100 atoms): 519 to 1,876 s each on 16 vCPUs (AMD EPYC).", "r²SCAN response to a field in VASP, 3 runs (100 atoms): 1,261 to 2,832 s each on 16 vCPUs (AMD EPYC, Intel Xeon).", "r²SCAN+rVV10 force constants in VASP, 3 runs (100 atoms): 570 to 710 s each on 16 vCPUs (AMD EPYC).", "r²SCAN+rVV10 elastic constants in VASP, 5 runs (100 atoms): 806 to 1,682 s each on 16 vCPUs (AMD EPYC, Intel Xeon).", "HSE06 levels in VASP, 4 runs (100 atoms): 149 to 1,571 s each on 16 vCPUs (AMD EPYC, Intel Xeon).", "r²SCAN optical spectrum in VASP, 4 runs (100 atoms): 352 to 849 s each on 16 vCPUs (AMD EPYC, Intel Xeon).", "r²SCAN response to a field in VASP, with no result: 214 s on 16 vCPUs (AMD EPYC).", "r²SCAN+rVV10 elastic constants in VASP, with no result: 365 s on 16 vCPUs (AMD EPYC)."]}